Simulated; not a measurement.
{"formula": "Zr8Zn", "space_group": "I4/mmm", "property": "orbital make-up of the electronic states", "method": {"name": "r²SCAN, with Löwdin's projections of the states", "program": "our DFT code", "known_error": "In our tests on 61 crystals, our DFT code and VASP agreed within 0.05 eV on a centre and 1 point on a share nine times in ten, but another choice of orbitals often changes a share by 10 to 60% of itself, and typically moves a centre by 0.1 eV, or by 0.3 for an early metal's d and 0.7 for a metal's p."}, "notes": ["Our DFT code projects the states on free atoms' orbitals, made orthogonal by Löwdin's method, and our own script averages over energy, so counts and shares are approximate.", "A shell's centre is the mean energy of the middle 80% of its filled states, over all its element's atoms, and its marks are the means around their 10% and 90% points. Its count includes its share of the bonds, so a formally empty shell has one too.", "In our tests against measurement (in arXiv:1505.05245 and arXiv:2007.11150), r²SCAN put the d states of Zn and Cd 1.6 to 3.2 eV too high.", "Energies are from the Fermi level, and states are counted down to −17 eV. A shell may have gaps between its marks, so its centre is a mean and needn't be a level. Weight in a distant band can pull a mark far out, and the centre too.", "Densities of states are of both spins, and are converged to about 5%, except beside narrow peaks and in dips. Those at the Fermi level are averaged over about 0.1 eV, so beside a steep edge they take in its tail.", "The rest of the states lies in shells that aren't named, such as most elements' outer s, or in no orbital, as between the atoms. Most metals' empty p shells aren't projected on, so their neighbours' counts and shares take in part of that weight."], "structure": {"cell": {"a": 9.632, "c": 4.306}, "sites": [["Zr", "8h", 0.3366, 0.3366, 0], ["Zr", "8i", 0.3318, 0, 0], ["Zn", "2a", 0, 0, 0]], "relaxed_in": "r²SCAN", "starting_structure": "a calculated one from the Alexandria database"}, "values": {"filled_shells": {"Zr 4d": {"electrons_per_atom": 3.2, "centre_eV": -1.32, "lower_mark_eV": -2.7, "upper_mark_eV": -0.3}, "Zn 3d": {"electrons_per_atom": 9.9, "centre_eV": -6.75, "lower_mark_eV": -6.8, "upper_mark_eV": -6.7}}, "states_at_the_fermi_level_per_eV_per_atom": 1.07, "mean_states_per_eV_per_atom_in_ranges_from_the_fermi_level": {"−1.5 to 0 eV": 1.19, "−0.3 to 0 eV": 1.31, "0 to 0.3 eV": 1.07, "0 to 1.5 eV": 1.1}, "shares_at_the_fermi_level_percent": {"Zr 4d": 83, "the rest": 17}, "states_at_the_fermi_level_per_eV_per_atom_of_its_element": {"Zr 4d": 1.01, "Zn 3d": 0.01}}, "ground_state": {"method": "r²SCAN", "program": "our DFT code", "energy_above_hull_meV_per_atom": 72, "magnetic_order": "none"}, "notes_on_the_results": {"notes": ["Within 1.5 eV of the Fermi level the density of states, per eV and atom and averaged over about 0.1 eV, is highest (1.44) at −0.20 eV. It stays above half of that from −2.63 to +1.43 eV, which reaches beyond those 1.5 eV. Within 1.5 eV of the Fermi level it is lowest (0.63) at the upper end of that range."]}, "run_times": {"this_property": ["Our DFT code, r²SCAN single point with density of states (9 atoms, 9×9×9 k-mesh, 17×17×17 k-mesh for the density of states): 32 s on 16 vCPUs (AMD EPYC)."]}}